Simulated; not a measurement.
{"material": "amorphous SiO₂/largely crystalline HfO₂ with an oxide layer of Be, at 10.9×10¹⁴ cations/cm²", "family": "thinner and thicker dipole layers between amorphous silica and largely crystalline hafnia", "design": {"dopant": "Be", "codopant": null, "share": 50, "cations": 12}, "added_cations_1e14_per_cm2": {"Be": 10.88}, "method": "Learned potentials made this structure. NEP89 quenched the two films, and PET-MAD relaxed them, and then, with every mass set to 25 u, melted the middle of the stack at 5000 K, held it at 3200 K for 4.5 ps, cooled it to 1400 K in 9 ps and then to 100 K, and relaxed it. r²SCAN at 500 eV (PAW, Γ point, dipole correction) then relaxed it for up to 12 steps, towards 0.12 eV/Å. Atoms tagged 0 stayed where the potentials put them, and those tagged 2 moved as one body. The undoped stacks' and crystalline oxides' values were calculated beforehand in the DFT code, with the same PAW files. A threshold shift is the vacuum step of a blank, which is the same stack with a layer of HfO₂, less this stack's. The blank's layer has as many cations as this one. What HSE06 adds to the blank is taken from a blank with eight. No cell was tested for whether bonds still join the silica to the hafnia.", "check_against_measurements": "At this dose the method failed its check. With La, Al and Y, mean shifts from the blank were 0.37 V off, where predicting no shift gives 0.29, though the three came out in the measured order. From the stack with no layer, which wasn't the check's zero, they were 0.20 V off. The measured values were interpolated or scaled from other doses, and the other elements and quantities are unchecked at this one. No measured shift was compared for Be.", "limits": "There is no silicon channel, gate metal or fixed charge, and the layer was put at the interface by hand. The potentials have no explicit long-range electrostatics. PET-MAD's energies favour large dipoles more than r²SCAN's do, so it probably exaggerates differences between layers. The slab's free faces can set its gap. The melt's height is fixed by an assumed volume for each oxide, which the added thickness mostly repeats.", "note": "This is one small glass. Its step scatters from glass to glass by 0.6 to 1.2 V, depending on the layer, so only the mean of many is a prediction. A state's shares are as the DFT code divides it among the atoms, and another division would give other shares.", "zero_of_the_shifts": "The blank only adds HfO₂ to HfO₂, which should shift nothing, yet its vacuum step lies 0.41 ± 0.05 V from that of the stack with no layer, for an unknown cause. So the zero of these shifts is unsure by about that much, and those from the blank were mostly more negative than the measured ones. This layer's mean shift is negative from the blank and positive from the stack with no layer, so the calculation doesn't show which way it moves a threshold.", "threshold_shift_of_all_cells_V": {"mean": -0.054, "standard_error": 0.084, "cells": 128, "mean_from_the_stack_with_no_layer": 0.356}, "r2SCAN": {"vacuum_step_hafnia_less_silica_eV": -1.877, "slab_gap_eV": 3.245, "highest_filled_state_shares": {"O": 0.94, "Si": 0.04, "Hf": 0.01, "Be": 0.01}, "lowest_empty_state_shares": {"O": 0.4, "Si": 0.01, "Hf": 0.58, "Be": 0.01}, "threshold_shift_V": -0.147, "largest_force_left_eV_per_angstrom": 0.112, "dopants": {"Be": {"effective_coordination_number": 3.09, "oxygen_bond_angstrom": 1.569, "share_of_its_oxygens_on_Si": 0.67, "share_of_its_oxygens_on_Hf": 0.47}}, "Si_O_Si_bridges": 37, "oxygens_on_one_Si": 22, "O_O_bonds": 0}, "structure_from_the_learned_potentials": {"cell_angstrom": [10.5, 10.5, 28.0], "elements": "O Si Si Si O O O Si O O O O O O O Si O O Si Si O O Si O O Si O O Si O Si O Si O Si O O O Si O O O O O Si Si O O O Si O O O O Si O O Si O O O O O Si O Si O Si Si Si O O O O O Hf O Hf O O Hf Hf Hf Hf Hf O O O Hf O O O O Hf O Hf O O O O O O O O O O O O O Hf O Hf Hf O Hf Hf O O O O Hf Hf O O O Hf O O Hf O Hf Hf Hf O O O Hf O O O O Hf O O Be Be Be Be Be O O Be Be O O O O Be O O O O Be Be Be O Be O", "tags": "111010100110101011000100100011101000011111101111011010101000010100111010111121111111212121222221221212221222122122211111211122211122221122122121111111111111111111111111", "positions_angstrom": [[9.515, 1.525, 14.674], [5.838, 9.401, 10.116], [0.991, 3.892, 11.868], [6.634, 8.382, 7.384], [3.095, 3.427, 14.845], [3.826, 2.789, 8.699], [8.342, 2.277, 12.466], [9.465, 2.589, 8.151], [0.504, 2.255, 7.688], [7.875, 1.849, 16.519], [9.996, 6.445, 13.394], [0.215, 10.23, 7.645], [9.344, 4.252, 14.894], [9.564, 5.928, 5.964], [4.333, 8.782, 9.856], [0.152, 10.073, 6.01], [10.217, 4.776, 11.395], [6.68, 3.706, 11.105], [8.408, 1.641, 5.715], [4.251, 2.934, 7.159], [5.741, 6.997, 7.386], [1.744, 8.508, 9.48], [5.97, 5.375, 7.306], [7.142, 5.053, 6.243], [6.577, 8.682, 11.368], [5.689, 0.572, 5.977], [8.088, 7.968, 6.84], [10.138, 7.206, 8.275], [9.993, 0.499, 10.441], [8.239, 6.553, 11.41], [5.836, 4.782, 10.284], [8.391, 1.663, 7.349], [3.29, 3.164, 10.164], [6.766, 9.087, 8.826], [2.854, 0.858, 6.022], [1.548, 0.157, 5.35], [4.211, 0.313, 5.307], [1.196, 0.757, 9.901], [0.138, 8.146, 9.564], [3.476, 1.76, 11.028], [4.258, 4.382, 10.57], [8.592, 9.66, 15.686], [1.745, 3.53, 10.417], [4.683, 4.481, 6.86], [8.217, 0.68, 15.292], [9.836, 5.849, 14.876], [6.509, 6.942, 13.338], [9.398, 1.815, 9.63], [3.076, 2.492, 6.097], [3.153, 2.05, 15.59], [0.109, 7.298, 10.93], [6.43, 4.784, 8.742], [9.744, 9.503, 9.831], [9.149, 4.119, 7.755], [6.788, 7.143, 11.796], [2.651, 0.53, 7.633], [0.561, 2.694, 12.799], [9.586, 7.378, 6.741], [9.504, 0.503, 5.316], [8.792, 3.213, 5.316], [6.974, 1.133, 5.126], [2.982, 7.262, 11.588], [6.045, 9.573, 6.471], [2.936, 8.488, 10.604], [5.433, 1.809, 7.013], [8.686, 4.574, 6.261], [10.079, 0.478, 11.993], [6.906, 2.87, 12.495], [9.752, 6.257, 11.798], [1.196, 0.878, 8.266], [5.718, 0.46, 10.33], [10.424, 8.464, 5.844], [8.39, 2.638, 19.149], [8.714, 5.345, 19.394], [1.327, 2.618, 19.203], [8.373, 6.584, 17.813], [10.222, 1.33, 21.059], [3.06, 3.739, 18.692], [3.201, 7.854, 17.013], [3.451, 5.37, 17.581], [4.277, 9.341, 15.506], [10.037, 3.917, 18.694], [10.419, 9.174, 18.676], [6.562, 9.171, 18.672], [6.722, 5.109, 22.447], [10.216, 7.404, 17.63], [4.974, 9.061, 22.812], [4.994, 3.186, 19.123], [4.974, 7.693, 21.341], [1.217, 5.057, 18.57], [3.218, 3.858, 20.861], [6.722, 6.576, 21.053], [10.226, 3.858, 20.864], [10.222, 5.107, 22.45], [3.22, 1.329, 21.056], [7.385, 3.656, 15.587], [4.969, 3.811, 22.812], [1.475, 9.057, 22.813], [4.874, 7.977, 19.209], [10.221, 6.577, 21.057], [4.68, 9.878, 17.476], [1.474, 3.81, 22.824], [1.471, 1.0, 22.874], [8.472, 1.004, 22.873], [2.494, 9.32, 14.521], [8.469, 6.255, 22.871], [6.729, 3.856, 20.864], [4.973, 1.002, 22.866], [5.052, 7.459, 15.344], [4.973, 2.442, 21.34], [6.73, 9.106, 20.858], [1.066, 1.23, 17.542], [1.472, 7.692, 21.339], [1.471, 6.254, 22.871], [8.473, 7.694, 21.339], [1.585, 6.585, 17.339], [6.665, 3.824, 13.802], [8.436, 8.257, 19.163], [6.873, 0.676, 14.474], [1.608, 7.85, 19.154], [10.222, 10.354, 22.444], [3.2, 9.129, 18.697], [1.705, 10.461, 19.056], [4.041, 5.756, 13.603], [3.224, 6.578, 21.057], [6.725, 10.357, 22.443], [10.224, 9.106, 20.857], [6.413, 6.02, 18.538], [6.832, 4.087, 18.791], [7.107, 0.423, 18.522], [1.472, 2.445, 21.348], [8.474, 2.446, 21.346], [3.221, 10.354, 22.443], [8.477, 3.812, 22.823], [9.715, 0.517, 18.171], [4.716, 9.806, 13.545], [3.221, 5.106, 22.448], [6.726, 1.328, 21.054], [5.897, 4.581, 16.54], [4.974, 6.254, 22.874], [8.476, 9.06, 22.814], [5.051, 6.454, 17.106], [3.222, 9.106, 20.856], [1.029, 9.678, 16.823], [8.285, 1.305, 18.115], [3.242, 9.61, 13.138], [2.362, 0.678, 11.005], [1.502, 10.081, 15.422], [10.07, 2.855, 15.372], [0.025, 2.891, 16.891], [1.749, 1.143, 15.508], [5.477, 0.766, 13.844], [3.12, 6.024, 12.378], [0.757, 5.935, 15.657], [8.365, 4.505, 17.259], [3.0, 2.307, 17.246], [5.6, 1.822, 12.599], [4.994, 1.28, 11.306], [2.124, 4.804, 12.644], [5.81, 6.288, 10.819], [2.672, 9.812, 11.663], [4.368, 1.064, 15.21], [9.741, 1.761, 12.879], [3.131, 4.541, 13.874], [5.215, 6.633, 14.001], [8.656, 6.757, 15.629], [8.029, 8.263, 15.761], [6.984, 7.988, 16.993]]}, "structure_after_r2SCAN": {"cell_angstrom": [10.5, 10.5, 28.0], "elements": "O Si Si Si O O O Si O O O O O O O Si O O Si Si O O Si O O Si O O Si O Si O Si O Si O O O Si O O O O O Si Si O O O Si O O O O Si O O Si O O O O O Si O Si O Si Si Si O O O O O Hf O Hf O O Hf Hf Hf Hf Hf O O O Hf O O O O Hf O Hf O O O O O O O O O O O O O Hf O Hf Hf O Hf Hf O O O O Hf Hf O O O Hf O O Hf O Hf Hf Hf O O O Hf O O O O Hf O O Be Be Be Be Be O O Be Be O O O O Be O O O O Be Be Be O Be O", "tags": "111010100110101011000100100011101000011111101111011010101000010100111010111121111111212121222221221212221222122122211111211122211122221122122121111111111111111111111111", "positions_angstrom": [[9.616, 1.705, 14.67], [5.844, 9.471, 10.098], [1.042, 3.978, 11.826], [6.634, 8.382, 7.384], [3.221, 3.575, 14.792], [3.826, 2.789, 8.699], [8.414, 2.449, 12.511], [9.465, 2.589, 8.151], [0.504, 2.255, 7.688], [7.972, 2.063, 16.489], [10.066, 6.609, 13.355], [0.215, 10.23, 7.645], [9.448, 4.442, 14.857], [9.564, 5.928, 5.964], [4.34, 8.866, 9.82], [0.152, 10.073, 6.01], [10.233, 4.844, 11.427], [6.747, 3.853, 11.139], [8.408, 1.641, 5.715], [4.251, 2.934, 7.159], [5.741, 6.997, 7.386], [1.761, 8.596, 9.442], [5.97, 5.375, 7.306], [7.142, 5.053, 6.243], [6.577, 8.775, 11.368], [5.689, 0.572, 5.977], [8.088, 7.968, 6.84], [10.138, 7.206, 8.275], [10.002, 0.533, 10.454], [8.297, 6.679, 11.358], [5.87, 4.863, 10.28], [8.391, 1.663, 7.349], [3.318, 3.238, 10.148], [6.766, 9.087, 8.826], [2.854, 0.858, 6.022], [1.548, 0.157, 5.35], [4.211, 0.313, 5.307], [1.205, 0.806, 9.91], [0.164, 8.185, 9.53], [3.499, 1.86, 11.057], [4.304, 4.438, 10.548], [8.738, 9.852, 15.702], [1.776, 3.639, 10.365], [4.683, 4.481, 6.86], [8.32, 0.86, 15.279], [9.935, 6.04, 14.847], [6.57, 6.973, 13.288], [9.392, 1.837, 9.637], [3.076, 2.492, 6.097], [3.276, 2.214, 15.558], [0.198, 7.326, 10.886], [6.43, 4.784, 8.742], [9.764, 9.53, 9.848], [9.149, 4.119, 7.755], [6.831, 7.23, 11.75], [2.651, 0.53, 7.633], [0.662, 2.742, 12.728], [9.586, 7.378, 6.741], [9.504, 0.503, 5.316], [8.792, 3.213, 5.316], [6.974, 1.133, 5.126], [3.003, 7.374, 11.56], [6.045, 9.573, 6.471], [2.947, 8.591, 10.573], [5.433, 1.809, 7.013], [8.686, 4.574, 6.261], [10.048, 0.54, 12.008], [6.964, 3.003, 12.51], [9.796, 6.348, 11.773], [1.196, 0.878, 8.266], [5.712, 0.531, 10.313], [10.424, 8.464, 5.844], [8.515, 2.863, 19.114], [8.836, 5.566, 19.367], [1.451, 2.849, 19.166], [8.495, 6.802, 17.787], [10.345, 1.587, 21.023], [3.185, 3.954, 18.646], [3.327, 8.065, 16.973], [3.572, 5.589, 17.561], [4.382, 9.493, 15.466], [10.163, 4.147, 18.654], [10.532, 9.401, 18.643], [6.679, 9.4, 18.633], [6.845, 5.366, 22.411], [10.334, 7.625, 17.61], [5.096, 9.318, 22.776], [5.114, 3.414, 19.105], [5.096, 7.95, 21.305], [1.336, 5.279, 18.526], [3.341, 4.115, 20.825], [6.845, 6.834, 21.017], [10.348, 4.115, 20.828], [10.344, 5.364, 22.414], [3.343, 1.586, 21.02], [7.5, 3.862, 15.573], [5.092, 4.069, 22.776], [1.598, 9.314, 22.777], [4.984, 8.211, 19.178], [10.344, 6.834, 21.021], [4.799, 10.08, 17.427], [1.597, 4.068, 22.788], [1.594, 1.257, 22.838], [8.595, 1.261, 22.837], [2.576, 9.475, 14.506], [8.591, 6.512, 22.835], [6.852, 4.113, 20.828], [5.096, 1.259, 22.83], [5.165, 7.606, 15.302], [5.096, 2.7, 21.304], [6.852, 9.363, 20.822], [1.187, 1.448, 17.521], [1.594, 7.949, 21.302], [1.594, 6.511, 22.835], [8.596, 7.951, 21.303], [1.698, 6.809, 17.308], [6.69, 3.94, 13.83], [8.552, 8.492, 19.132], [6.961, 0.776, 14.484], [1.737, 8.076, 19.115], [10.345, 10.611, 22.408], [3.308, 9.367, 18.655], [1.817, 10.699, 19.051], [4.056, 5.918, 13.587], [3.347, 6.835, 21.021], [6.847, 10.615, 22.407], [10.347, 9.364, 20.821], [6.542, 6.252, 18.535], [6.952, 4.321, 18.754], [7.218, 0.65, 18.491], [1.594, 2.702, 21.312], [8.597, 2.704, 21.31], [3.344, 10.611, 22.407], [8.6, 4.069, 22.786], [9.834, 0.742, 18.134], [4.787, 9.945, 13.506], [3.344, 5.364, 22.412], [6.849, 1.586, 21.017], [6.031, 4.793, 16.57], [5.097, 6.511, 22.838], [8.598, 9.318, 22.778], [5.171, 6.673, 17.104], [3.344, 9.363, 20.82], [1.191, 9.869, 16.836], [8.401, 1.527, 18.087], [3.306, 9.729, 13.112], [2.385, 0.778, 11.004], [1.615, 10.263, 15.408], [10.168, 3.039, 15.35], [0.151, 3.105, 16.852], [1.864, 1.325, 15.492], [5.575, 0.896, 13.83], [3.122, 6.162, 12.371], [0.852, 6.14, 15.636], [8.504, 4.742, 17.228], [3.138, 2.519, 17.205], [5.681, 1.929, 12.58], [5.038, 1.386, 11.297], [2.166, 4.905, 12.602], [5.853, 6.387, 10.759], [2.71, 9.912, 11.642], [4.473, 1.212, 15.179], [9.805, 1.875, 12.857], [3.194, 4.662, 13.803], [5.273, 6.744, 13.974], [8.764, 6.956, 15.602], [8.14, 8.465, 15.734], [7.089, 8.201, 16.957]]}, "run_times": ["melt and quench of 2 cells with the learned potential PET-MAD, 64 runs (168 atoms): 2,757 to 4,748 s each on 4 vCPUs (AMD EPYC, Intel Xeon).", "r²SCAN relaxation, 128 runs (168 atoms): 110 to 756 s each on 16 vCPUs (AMD EPYC, Intel Xeon).", "HSE06 single point, 4 runs (168 atoms): 396 to 638 s each on 16 vCPUs (AMD EPYC, Intel Xeon)."]}